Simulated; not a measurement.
{"series": "on several surfaces: first SnI₄ binds at X–H and loses I as HI; and in this step H₂O replaces the grafted group's I with OH, releasing HI", "what_changes": "the surface", "about": "These values are gathered from the members' own records, and the series may have further members that aren't given here. A pair of members is compared in the methods that have both. The methods disagree on it if two put it in opposite orders, each by more than any stated margin, and it's otherwise too close to tell if one is within that margin. Signs are counted likewise. A percentage is null where the mean size is within the margin. Agreement between methods doesn't show that they're right.", "quantities": [{"quantity": "the barrier from the lowest earlier minimum on the surface to the saddle, in eV"}, {"quantity": "the largest rise on the whole way from the reactants to the products, any desorption included, in eV", "methods_and_checks": ["Plane-wave PAW DFT on slabs in the DFT code, with no zero-point terms. A learned potential proposed the structures, r²SCAN+rVV10 converged them, and any other method is a single point on those. This sort of step missed our check against measurements. Against 4 measured apparent activation energies, of silanes with silica's OH and of water with Al–CH₃, with zero-point terms added, r²SCAN+rVV10 was off by 0.27 eV on average (31% of their mean size), and too low in 2. On the same structures the error was 0.26 eV (30%) in HSE06-D3(BJ), 0.28 eV (33%) in rev-vdW-DF2, 0.48 eV (56%) in RPBE. Of 5 differences over 0.3 eV between those cases, r²SCAN+rVV10 had the right sign in 3, and was off by 0.45 eV (55%) on average. One reference was measured in supercritical CO₂, and one is our slope through two measured rates. No barrier of a metal precursor, or on a nitride, was checked. As a rough test of energies, one molecule's ligand exchanges in r²SCAN+rVV10 released this share of a whole cycle's measured heat, which includes the film's condensation: 72% for Al₂O₃. RPBE has no dispersion term, so can put a state that dispersion binds, as it does a large adsorbed molecule, far too high. The methods' agreement is therefore also counted without it."], "members": [{"member": "hydroxylated bixbyite In₂O₃(111), with 3.4 bridging OH per nm²", "note": "Its own record lists a doubt. It counts from the gas bound at another site.", "r²SCAN+rVV10": 1.86, "HSE06-D3(BJ)": 1.99, "rev-vdW-DF2": 1.68, "RPBE": 1.38, "ωB97M-V": 1.84}, {"member": "hydroxylated wurtzite ZnO(0001), with 5.6 bridging OH per nm²", "note": "Other bonds changed too, so its value isn't this step's."}, {"member": "hydroxylated β-Ga₂O₃(010), with 5.8 terminal OH and 5.8 bridging OH per nm²", "note": "Its own record lists a doubt. It counts from the gas bound at another site.", "r²SCAN+rVV10": 1.56, "HSE06-D3(BJ)": 1.71, "rev-vdW-DF2": 1.45, "RPBE": 1.13, "ωB97M-V": 1.56}], "agreement": {"margin": 0.03, "all methods but RPBE": {"on_each_member's_sign": {"agree": 2, "disagree": 0}, "on_each_pair's_order": {"agree": 1, "disagree": 0}}, "all methods": {"on_each_member's_sign": {"agree": 2, "disagree": 0}, "on_each_pair's_order": {"agree": 1, "disagree": 0}}, "HSE06-D3(BJ) against r²SCAN+rVV10": {"on_each_member's_sign": {"agree": 2, "disagree": 0}, "on_each_pair's_order": {"agree": 1, "disagree": 0}, "mean_difference": 0.14, "mean_absolute_difference_as_percent_of_the_mean_size": 8.2, "mean_absolute_difference_in_changes_between_members_as_percent_of_their_mean_size": 6.7}, "rev-vdW-DF2 against r²SCAN+rVV10": {"on_each_member's_sign": {"agree": 2, "disagree": 0}, "on_each_pair's_order": {"agree": 1, "disagree": 0}, "mean_difference": -0.145, "mean_absolute_difference_as_percent_of_the_mean_size": 8.5, "mean_absolute_difference_in_changes_between_members_as_percent_of_their_mean_size": 23.3}, "ωB97M-V against r²SCAN+rVV10": {"on_each_member's_sign": {"agree": 2, "disagree": 0}, "on_each_pair's_order": {"agree": 1, "disagree": 0}, "mean_difference": -0.01, "mean_absolute_difference_as_percent_of_the_mean_size": 0.6, "mean_absolute_difference_in_changes_between_members_as_percent_of_their_mean_size": 6.7}, "RPBE against r²SCAN+rVV10": {"on_each_member's_sign": {"agree": 2, "disagree": 0}, "on_each_pair's_order": {"agree": 1, "disagree": 0}, "mean_difference": -0.455, "mean_absolute_difference_as_percent_of_the_mean_size": 26.6, "mean_absolute_difference_in_changes_between_members_as_percent_of_their_mean_size": 16.7}}}, {"quantity": "the saddle's energy from the gas, in eV"}, {"quantity": "the adsorption energy, in eV", "methods_and_checks": ["Plane-wave PAW DFT on slabs in the DFT code, with no zero-point terms. A learned potential proposed the structures, r²SCAN+rVV10 converged them, and any other method is a single point on those. This sort of step missed our check against measurements. Against 4 measured apparent activation energies, of silanes with silica's OH and of water with Al–CH₃, with zero-point terms added, r²SCAN+rVV10 was off by 0.27 eV on average (31% of their mean size), and too low in 2. On the same structures the error was 0.26 eV (30%) in HSE06-D3(BJ), 0.28 eV (33%) in rev-vdW-DF2, 0.48 eV (56%) in RPBE. Of 5 differences over 0.3 eV between those cases, r²SCAN+rVV10 had the right sign in 3, and was off by 0.45 eV (55%) on average. One reference was measured in supercritical CO₂, and one is our slope through two measured rates. No barrier of a metal precursor, or on a nitride, was checked. As a rough test of energies, one molecule's ligand exchanges in r²SCAN+rVV10 released this share of a whole cycle's measured heat, which includes the film's condensation: 72% for Al₂O₃. RPBE has no dispersion term, so can put a state that dispersion binds, as it does a large adsorbed molecule, far too high. The methods' agreement is therefore also counted without it."], "members": [{"member": "hydroxylated bixbyite In₂O₃(111), with 3.4 bridging OH per nm²", "note": "Its own record lists a doubt.", "r²SCAN+rVV10": -1.11, "HSE06-D3(BJ)": -1.02, "rev-vdW-DF2": -0.93, "RPBE": -0.43, "ωB97M-V": -1.06}, {"member": "hydroxylated wurtzite ZnO(0001), with 5.6 bridging OH per nm²", "note": "Its own record lists a doubt. In its adsorbed state a bond of the surface's own has already changed.", "r²SCAN+rVV10": -1.37, "HSE06-D3(BJ)": -1.28, "rev-vdW-DF2": -1.2, "RPBE": -0.65, "ωB97M-V": -1.31}, {"member": "hydroxylated β-Ga₂O₃(010), with 5.8 terminal OH and 5.8 bridging OH per nm²", "note": "Its own record lists a doubt.", "r²SCAN+rVV10": -0.98, "HSE06-D3(BJ)": -0.83, "rev-vdW-DF2": -0.81, "RPBE": -0.25, "ωB97M-V": -0.88}], "agreement": {"margin": 0.03, "all methods but RPBE": {"on_each_member's_sign": {"agree": 3, "disagree": 0}, "on_each_pair's_order": {"agree": 3, "disagree": 0}}, "all methods": {"on_each_member's_sign": {"agree": 3, "disagree": 0}, "on_each_pair's_order": {"agree": 3, "disagree": 0}}, "HSE06-D3(BJ) against r²SCAN+rVV10": {"on_each_member's_sign": {"agree": 3, "disagree": 0}, "on_each_pair's_order": {"agree": 3, "disagree": 0}, "mean_difference": 0.11, "mean_absolute_difference_as_percent_of_the_mean_size": 9.5, "mean_absolute_difference_in_changes_between_members_as_percent_of_their_mean_size": 15.4}, "rev-vdW-DF2 against r²SCAN+rVV10": {"on_each_member's_sign": {"agree": 3, "disagree": 0}, "on_each_pair's_order": {"agree": 3, "disagree": 0}, "mean_difference": 0.173, "mean_absolute_difference_as_percent_of_the_mean_size": 15.0, "mean_absolute_difference_in_changes_between_members_as_percent_of_their_mean_size": 2.6}, "ωB97M-V against r²SCAN+rVV10": {"on_each_member's_sign": {"agree": 3, "disagree": 0}, "on_each_pair's_order": {"agree": 3, "disagree": 0}, "mean_difference": 0.07, "mean_absolute_difference_as_percent_of_the_mean_size": 6.1, "mean_absolute_difference_in_changes_between_members_as_percent_of_their_mean_size": 12.8}, "RPBE against r²SCAN+rVV10": {"on_each_member's_sign": {"agree": 3, "disagree": 0}, "on_each_pair's_order": {"agree": 3, "disagree": 0}, "mean_difference": 0.71, "mean_absolute_difference_as_percent_of_the_mean_size": 61.6, "mean_absolute_difference_in_changes_between_members_as_percent_of_their_mean_size": 12.8}}}, {"quantity": "the reaction energy, in eV", "methods_and_checks": ["Plane-wave PAW DFT on slabs in the DFT code, with no zero-point terms. A learned potential proposed the structures, r²SCAN+rVV10 converged them, and any other method is a single point on those. This sort of step missed our check against measurements. Against 4 measured apparent activation energies, of silanes with silica's OH and of water with Al–CH₃, with zero-point terms added, r²SCAN+rVV10 was off by 0.27 eV on average (31% of their mean size), and too low in 2. On the same structures the error was 0.26 eV (30%) in HSE06-D3(BJ), 0.28 eV (33%) in rev-vdW-DF2, 0.48 eV (56%) in RPBE. Of 5 differences over 0.3 eV between those cases, r²SCAN+rVV10 had the right sign in 3, and was off by 0.45 eV (55%) on average. One reference was measured in supercritical CO₂, and one is our slope through two measured rates. No barrier of a metal precursor, or on a nitride, was checked. As a rough test of energies, one molecule's ligand exchanges in r²SCAN+rVV10 released this share of a whole cycle's measured heat, which includes the film's condensation: 72% for Al₂O₃. RPBE has no dispersion term, so can put a state that dispersion binds, as it does a large adsorbed molecule, far too high. The methods' agreement is therefore also counted without it."], "members": [{"member": "hydroxylated bixbyite In₂O₃(111), with 3.4 bridging OH per nm²", "note": "Its own record lists a doubt.", "r²SCAN+rVV10": 0.75, "HSE06-D3(BJ)": 0.97, "rev-vdW-DF2": 0.75, "RPBE": 0.7, "ωB97M-V": 0.78}, {"member": "hydroxylated wurtzite ZnO(0001), with 5.6 bridging OH per nm²", "note": "Its own record lists a doubt.", "r²SCAN+rVV10": 0.96, "HSE06-D3(BJ)": 1.1, "rev-vdW-DF2": 0.94, "RPBE": 0.9, "ωB97M-V": 0.96}, {"member": "hydroxylated β-Ga₂O₃(010), with 5.8 terminal OH and 5.8 bridging OH per nm²", "note": "Its own record lists a doubt.", "r²SCAN+rVV10": 0.41, "HSE06-D3(BJ)": 0.71, "rev-vdW-DF2": 0.45, "RPBE": 0.33, "ωB97M-V": 0.43}], "agreement": {"margin": 0.03, "all methods but RPBE": {"on_each_member's_sign": {"agree": 3, "disagree": 0}, "on_each_pair's_order": {"agree": 3, "disagree": 0}}, "all methods": {"on_each_member's_sign": {"agree": 3, "disagree": 0}, "on_each_pair's_order": {"agree": 3, "disagree": 0}}, "HSE06-D3(BJ) against r²SCAN+rVV10": {"on_each_member's_sign": {"agree": 3, "disagree": 0}, "on_each_pair's_order": {"agree": 3, "disagree": 0}, "mean_difference": 0.22, "mean_absolute_difference_as_percent_of_the_mean_size": 31.1, "mean_absolute_difference_in_changes_between_members_as_percent_of_their_mean_size": 29.1}, "rev-vdW-DF2 against r²SCAN+rVV10": {"on_each_member's_sign": {"agree": 3, "disagree": 0}, "on_each_pair's_order": {"agree": 3, "disagree": 0}, "mean_difference": 0.00667, "mean_absolute_difference_as_percent_of_the_mean_size": 2.8, "mean_absolute_difference_in_changes_between_members_as_percent_of_their_mean_size": 10.9}, "ωB97M-V against r²SCAN+rVV10": {"on_each_member's_sign": {"agree": 3, "disagree": 0}, "on_each_pair's_order": {"agree": 3, "disagree": 0}, "mean_difference": 0.0167, "mean_absolute_difference_as_percent_of_the_mean_size": 2.4, "mean_absolute_difference_in_changes_between_members_as_percent_of_their_mean_size": 5.5}, "RPBE against r²SCAN+rVV10": {"on_each_member's_sign": {"agree": 3, "disagree": 0}, "on_each_pair's_order": {"agree": 3, "disagree": 0}, "mean_difference": -0.0633, "mean_absolute_difference_as_percent_of_the_mean_size": 9.0, "mean_absolute_difference_in_changes_between_members_as_percent_of_their_mean_size": 5.5}}}]}